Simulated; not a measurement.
{"formula": "CsNaSnI6", "space_group": "P312", "property": "electric field gradients and quadrupole couplings", "method": {"name": "r²SCAN+rVV10", "program": "dft", "known_error": "In our tests on 74 crystals, 83 quadrupole couplings of various elements lay typically 10% from the measured ones, and within 25% four times in five, though small ones can be far off."}, "notes": ["The gradients are for atoms at rest. Vzz is the tensor's principal value of largest size. A coupling is the size of eQVzz/h, for the isotope's tabulated quadrupole moment Q (Stone, IAEA, INDC(NDS)-0833, 2021).", "Spin–orbit coupling is left out, which can move the gradients at and beside Sn and I. In our tests it moved some heavy elements' by next to nothing, and Bi's in Bi₂Se₃ by over half.", "The remaining notes are on the crystal's structure and ground state.", "The gap of a halide in r²SCAN+rVV10 is typically 25 to 35% too narrow, by our tests.", "With spin–orbit coupling a gap in r²SCAN+rVV10 is usually too narrow, so it needn't be nearer the real one than the gap without."], "structure": {"cell": {"a": 7.783, "c": 8.365}, "sites": [["Cs", "1a", 0, 0, 0], ["Na", "1d", "1/3", "2/3", 0.5], ["Sn", "1f", "2/3", "1/3", 0.5], ["I", "6l", 0.3744, 0.025, 0.7011]], "relaxed_in": "r²SCAN+rVV10", "starting_structure": "a calculated one from the Alexandria database"}, "values": {"sites": {"Cs": {"Vzz_1e21_V_per_m2": -4.11, "asymmetry": 0.0, "isotope": "133Cs", "quadrupole_coupling_size_MHz": 0.341, "highest_NQR_line_MHz": 0.073}, "Na": {"Vzz_1e21_V_per_m2": 0.165, "asymmetry": 0.0, "isotope": "23Na", "quadrupole_coupling_size_MHz": 0.415, "highest_NQR_line_MHz": 0.208}, "Sn": {"Vzz_1e21_V_per_m2": -0.41, "asymmetry": 0.0}, "I": {"Vzz_1e21_V_per_m2": 60.2, "asymmetry": 0.15, "Vzz_axis": "towards a neighbouring Sn", "isotope": "127I", "quadrupole_coupling_size_MHz": 1001, "highest_NQR_line_MHz": 299}}}, "ground_state": {"method": "r²SCAN+rVV10", "program": "dft", "energy_above_hull_meV_per_atom": 101, "magnetic_order": "none"}, "notes_on_the_results": {"notes": ["Among the atoms of I, Vzz lies along 6 different directions.", "By Löwdin's projections, I's p orbital along the axis of Vzz holds 1.48 electrons, and the two across it 1.92 each on average. These counts move charge from anions to cations, so they compare only between sites with like neighbours, and to about 0.03 electron. In our tests such counts followed large changes of a gradient, but not always those of about 10%."]}, "run_times": {"this_property": ["r²SCAN+rVV10 single point with electric field gradients (9 atoms, 5×5×5 k-mesh): 40 s on 4 vCPUs (Intel Xeon).", "r²SCAN+rVV10 single point (9 atoms, 5×5×5 k-mesh): 50 s on 4 vCPUs (Intel Xeon).", "Together these used 6.0 vCPU-minutes."]}}